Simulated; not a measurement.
{"fragment": "RuCl4", "formula": "RuCl4", "covered_by": "CH3*, 6 in the cell, or 5.9 a nm²", "face": "Ru(0001)", "about": "Part of a network of reactions for the thermal atomic layer deposition of Ru on itself. The slab was cut from the crystal at rev-vdW-DF2's lattice (a = 2.711, c = 4.276 Å), and is 6.4 Å thick, with its lowest 50% of atoms held. In rev-vdW-DF2's tests of this slab with Cl, CO and an adatom, a finer k-mesh than the energies' moved an energy of adsorption by up to 0.01 eV (0.5%), a wider cell (where the site was the same) by 0.01 eV (0.6%), and more held layers by 0.07 eV (3.3%), where the percentages are of those energies' mean size.", "method": "Plane-wave PAW DFT in our DFT code. rev-vdW-DF2 made the structures and vibrations, from starts that learned potentials proposed, and r²SCAN+rVV10, optB88-vdW and RPBE are single points on those structures. optB88-vdW is close kin to rev-vdW-DF2, so their agreement shows little. RPBE has no dispersion, so it binds large fragments too weakly, to the slab and to each other. A star marks what is adsorbed. Energies are electronic, with no zero-point energy unless they say so. PET-MAD ran with D3 dispersion. The slab is Ru64, with its lowest 32 atoms held, in a cell of 1.02 nm² by 25 Å, with a dipole correction. Its k-mesh is 2×2 shifted for structures and 3×3 shifted for energies, which are extrapolated from a Gaussian smearing of 0.2 eV. Each energy had a search for lower electronic states. rev-vdW-DF2's also tested for a magnet, and the other methods have spin only where it found one. In a bond or a structure the slab's atoms are marked (s) and the layer's (l), and z is from the slab's highest atom under the layer alone. Atoms count as bonded within 1.22 times the sum of their covalent radii plus 0.1 Å, and hollows of different stacking aren't told apart. Wavenumbers are with the slab held still, so by the reduced mass the stretch of a bond to one of its atoms is too low, by up to about half where that atom is much the lighter. The layer is held still too, so the stretch of a heavy atom's bond to one of its light atoms can be several times too low. The layer's copies are spectators, and whatever the equation names is added to them. Every structure has that same count, which stay whole on the slab but are arranged anew, and its energy is taken against the layer alone, as its own search arranged it, which needn't be the lowest way. What is added can squeeze the spectators into the rest of a small cell, which can cost more than on a wide face at this coverage. Only a metal atom that is added, bare or in a complex, may bond to spectators, and not if one of its ligands is their like. Any other bond to one counts as another species, and so as another step. Whether such a layer would form, or last at a process's temperature, isn't tested here.", "the_layer_alone_in_rev-vdW-DF2": {"copies_by_their_bonds": {"C to 3 Ru": 4, "C to 2 Ru": 2}}, "known_errors": ["Against 9 binding energies of H, O and small molecules on Ru, Rh and Ir, derived from measurements, the mean absolute error was 0.33 eV (29% of the mean size) in rev-vdW-DF2, 0.49 (43%) in r²SCAN+rVV10, 0.33 (29%) in optB88-vdW and 0.29 (25%) in RPBE. In rev-vdW-DF2, all of them were too strong. RPBE's error is mostly that of NH₃ and two alkanes, which it binds too weakly or not at all. In rev-vdW-DF2, 7 differences between them of over 0.2 eV (0.61 on average) were 25% off, and 100% had the right sign. So rev-vdW-DF2 missed our pass mark (0.2 eV and 25%, with differences under 50% off and 85% right in sign). Trends between faces are barely tested. No measured case had a halogen, a precursor or a large ligand, or was on Mo or a compound.", "In all 26 whole reactions that were checked against tabulated enthalpies (of metal halides, carbonyls and RuO₄), all four methods put the way from the gaseous precursor to the film too far uphill, by a mean 1.6 to 1.9 eV a molecule (47% to 57% of the mean size). Their spread doesn't show this error, and how it's shared among the steps is unknown.", "That check is of clean faces. Among spectators only two values were checked, water's binding among O on Ru and CO's barrier to burning among O on Rh (with 0.44 of a layer, against the measured 0.5), and the mean absolute error was 0.18 eV (20% of the mean size) in rev-vdW-DF2, 0.33 (37%) in r²SCAN+rVV10, 0.18 (21%) in optB88-vdW and 0.27 (30%) in RPBE. These are too few for a pass.", "A lower arrangement may exist. A fragment that is no step's reactant has seldom had such a start.", "Of 161 random states and tops on covered faces, a search twice as long from another seed found one lower by over 0.1 eV for 29 (18%), by 1.12 eV at most, and only a higher one for 25. It found one for 1 of the 2 that had none.", "In 14 random cases with no spin in the narrower cells, VASP's r²SCAN+rVV10 gave the saddles' heights over their two ends within 0.008 eV of this program's on average (1.0% of their mean size), and 0.04 eV at worst."], "search": "The learned potential PET-MAD relaxed 56 starts, and then 32 changes to the lowest. The starts brought the free molecule down onto the layer or into a hole in it, or took its poses from the clean face, so a lower form may lie behind a barrier. Some were set aside, as it broke up (1 start). Another learned potential relaxed the lowest again. DFT relaxed 5 of the proposed structures.", "reaction": "RuCl4(g) → RuCl4*", "its_energy_eV": {"covered": {"rev-vdW-DF2": -4.29, "r²SCAN+rVV10": -4.63, "optB88-vdW": -4.41, "RPBE": -1.91, "range": "2.72 eV, 71% of their mean size (0.34 eV without RPBE)", "signs": "agree"}, "clean": {"rev-vdW-DF2": -6.16, "r²SCAN+rVV10": -6.74, "optB88-vdW": -6.04, "RPBE": -3.91}}, "rise_from_the_clean_face_eV": {"rev-vdW-DF2": 1.88, "r²SCAN+rVV10": 2.11, "optB88-vdW": 1.63, "RPBE": 2.0, "range": "0.48 eV, 25% of their mean size (0.48 eV without RPBE)", "signs": "agree"}, "entrance": "PET-MAD pressed the molecule through the layer onto the slab and lifted it off in several ways, and DFT relaxed only the highest point of the lowest one or two, with the height of its centre held and springs that keep its bonds from stretching far, which can raise it. A point whose layer then moved by over 0.8 Å is passed over, so the easiest way in may be lower. It lay 3.1 Å from the slab, and at -0.91 eV against the free molecule in rev-vdW-DF2. So no clear barrier over the gas was seen, but the potential may hide one further in. In rev-vdW-DF2 it takes 0.8 eV/Å to hold it there, so it's on a steep slope, and the top lies elsewhere. The layer moved by up to 0.3 Å in that relaxation, so a point further in may lie higher.", "in_rev-vdW-DF2": {"bonded": "Ru to 3 Ru; Cl to 1 Ru (×2); Cl to 3 Ru; Ru to a spectator's C", "bonded_on_the_clean_face": "Ru to 3 Ru; Cl to 1 Ru (×2); Cl to 2 Ru (×2)", "bonds_to_the_slab_Å": {"Ru1–Ru(s)": [2.5, 2.81, 2.85], "Cl2–Ru(s)": [2.38], "Cl4–Ru(s)": [2.38], "Cl5–Ru(s)": [2.5, 2.61, 2.82]}, "own_bonds_Å": {"Ru1–Cl2": 2.27, "Ru1–Cl3": 2.34, "Ru1–Cl4": 2.65, "Ru1–Cl5": 2.46}, "bader_charge_e": -0.99, "bader_charges_e": {"Ru1": 0.76, "Cl2": -0.37, "Cl3": -0.47, "Cl4": -0.48, "Cl5": -0.43}, "work_function_eV": {"the_layer_alone": 3.84, "with_it": 5.45}, "wavenumbers_cm-1": "77 94 100 130 133 142 168 174 218 222 233 250 256 321 376", "to_the_nearest_spectators_Å": ["Ru1–C(l) 2.06", "Cl4–H(l) 2.66", "Cl5–H(l) 2.73"], "structure_Å": "Ru1 0.00 0.00 2.16; Cl2 -1.44 -1.73 2.43; Cl3 0.07 0.49 4.45; Cl4 -2.29 1.33 2.30; Cl5 1.67 1.80 2.04; Ru(s) -1.37 -1.38 0.08; Ru(s) 0.02 1.04 -0.12; Ru(s) 1.40 -1.31 0.10; Ru(s) -2.68 1.03 -0.03; Ru(s) 2.73 1.02 -0.08; Ru(s) 1.39 3.28 -0.08; C(l) 1.61 -1.24 2.47; H(l) -1.18 3.73 2.00; H(l) 4.32 1.23 2.40"}, "notes": ["Each method takes the free molecule at its own lowest spin, with 0 unpaired electrons in rev-vdW-DF2, but 4 in r²SCAN+rVV10. On the surface they all began from rev-vdW-DF2's spin, so one that favours another may bind it too weakly, by up to several tenths of an eV."], "doubts": ["Some of these results are doubtful; see the notes after them."], "notes_on_the_results": {"doubts": ["On PET-MAD 47 of 112 starts of RuCl4* on the clean face broke up, so it may split as it lands. Its state is only the lowest that stayed whole."]}, "run_times": ["a search for a fragment's layers with the learned potential PET-MAD (120 atoms): 2,572 s on 16 vCPUs (AMD EPYC).", "anneals by molecular dynamics, and relaxations with a learned potential, and not DFT (88 atoms): 100 s on one shared H100.", "relaxations with a learned potential, and not DFT, 2 runs (88 to 93 atoms): 1 to 2 s each on one shared H100.", "rev-vdW-DF2 relaxation of a slab in our DFT code, 9 runs (88 to 93 atoms): 51 to 494 s each on 16 vCPUs (AMD EPYC, Intel Xeon).", "rev-vdW-DF2 single point on a slab in our DFT code, with a search for lower electronic states, 5 runs (88 to 93 atoms): 25 to 476 s each on 16 vCPUs (AMD EPYC).", "a search for a fragment's poses with the learned potential PET-MAD (69 atoms): 851 s on 16 vCPUs (AMD EPYC).", "a search for a fragment's poses among spectators with the learned potential PET-MAD (93 atoms): 745 s on 16 vCPUs (AMD EPYC).", "r²SCAN+rVV10 single point on a slab in our DFT code, with a search for lower electronic states, 3 runs (88 to 93 atoms): 154 to 3,197 s each on 16 vCPUs (AMD EPYC, Intel Xeon).", "optB88-vdW single point on a slab in our DFT code, with a search for lower electronic states, 3 runs (88 to 93 atoms): 70 to 435 s each on 16 vCPUs (AMD EPYC).", "RPBE single point on a slab in our DFT code, with a search for lower electronic states, 3 runs (88 to 93 atoms): 52 to 901 s each on 16 vCPUs (AMD EPYC, Intel Xeon).", "rev-vdW-DF2 force constants of an adsorbate by finite differences in our DFT code (93 atoms): 762 s on 16 vCPUs (Intel Xeon).", "rev-vdW-DF2 relaxation with a molecule's height held in our DFT code, with the learned potential PET-MAD choosing the steps (93 atoms): 680 s on 16 vCPUs (Intel Xeon)."]}